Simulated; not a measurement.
{"formula": "LaOS", "space_group": "Cmce", "property": "Seebeck coefficient against doping and temperature", "of": {"carriers": "holes"}, "method": {"name": "Boltzmann equation at a constant relaxation time, on r²SCAN's bands with spin–orbit coupling", "program": "The DFT code and BoltzTraP2 26.3.1", "known_error": "In our only tests with gaps over 1 eV in r²SCAN, on three oxides and TiCoSb, whose gaps reach 2.2 eV, it fell short of all 14 measured coefficients, typically by a third."}, "notes": ["BoltzTraP2 interpolated the bands from 522 k-points that symmetry leaves distinct, and misses further points near the edges by about 2 meV.", "Each mass is that of one parabolic band with as many holes and the same conductivity or Seebeck coefficient.", "While one sign of carrier conducts, the coefficient depends on how the relaxation time changes with energy, and not on its length. The second set of values has scattering in proportion to the density of states, which in doped crystals missed measurements by more, nearly always falling short, and sometimes had the wrong sign.", "The highest power factor is sought among the dopings of 10¹⁷ to 10²¹ per cm³ that give the coefficient the carriers' own sign, and leave the Fermi level within 0.5 eV of the gap.", "Doping only moves the Fermi level in the static crystal's bands, which is crude at 10²¹ per cm³. Phonon drag and polarons are left out, and whether the crystal can be so doped or so heated isn't calculated.", "The remaining notes are on the crystal's structure and ground state.", "The gap in r²SCAN is typically 20 to 30% too narrow, by our tests."], "caution": "Some of these results are doubtful; see the notes after them.", "values": {"net_doping_per_cm3": [1e+18, 1e+19, 1e+20, 1e+21], "seebeck_coefficient_microvolt_per_K": {"300 K": [561, 362, 166, 26], "600 K": [621, 423, 225, 52], "900 K": [656, 458, 260, 75]}, "seebeck_coefficient_with_scattering_by_density_of_states_microvolt_per_K": {"300 K": [548, 351, 161, 22], "600 K": [614, 416, 219, 44], "900 K": [648, 450, 252, 64]}, "seebeck_coefficient_by_axis_microvolt_per_K": {"a": {"300 K": [532, 335, 152, 39], "600 K": [621, 423, 232, 74], "900 K": [672, 474, 279, 103]}, "b": {"300 K": [562, 363, 167, 26], "600 K": [622, 423, 225, 51], "900 K": [656, 458, 260, 74]}, "c": {"300 K": [560, 362, 166, 26], "600 K": [621, 423, 225, 52], "900 K": [656, 458, 260, 75]}}, "conductivity_over_relaxation_time_1e18_per_ohm_m_s": {"300 K": [0.032, 0.32, 3.2, 30], "600 K": [0.032, 0.32, 3.2, 29], "900 K": [0.031, 0.31, 3.1, 29]}, "conductivity_over_relaxation_time_by_axis_1e18_per_ohm_m_s": {"a": {"300 K": [0.00041, 0.004, 0.035, 0.41], "600 K": [0.00036, 0.0036, 0.035, 0.42], "900 K": [0.00036, 0.0036, 0.037, 0.43]}, "b": {"300 K": [0.048, 0.48, 4.8, 44], "600 K": [0.048, 0.48, 4.7, 44], "900 K": [0.047, 0.47, 4.6, 43]}, "c": {"300 K": [0.049, 0.49, 4.8, 44], "600 K": [0.048, 0.48, 4.7, 44], "900 K": [0.047, 0.47, 4.6, 43]}}, "undoped_seebeck_coefficient_microvolt_per_K": {"900 K": -88}, "undoped_seebeck_coefficient_with_scattering_by_density_of_states_microvolt_per_K": {"900 K": 720}, "undoped_seebeck_coefficient_by_axis_microvolt_per_K": {"a": {"900 K": -728}, "b": {"900 K": -72}, "c": {"900 K": -91}}, "undoped_conductivity_over_relaxation_time_1e18_per_ohm_m_s": {"900 K": 0.00028}, "undoped_conductivity_over_relaxation_time_by_axis_1e18_per_ohm_m_s": {"a": {"900 K": 7.9e-06}, "b": {"900 K": 0.00041}, "c": {"900 K": 0.00042}}, "undoped_carriers_of_each_sign_per_cm3": {"900 K": 4400000000000000.0}, "fermi_level_below_the_valence_band_top_eV": {"300 K": [-0.11, -0.05, 0.02, 0.27], "600 K": [-0.26, -0.14, -0.01, 0.27], "900 K": [-0.43, -0.25, -0.06, 0.27]}, "conductivity_mass_in_electron_masses": {"300 K": [0.87, 0.87, 0.87, 0.95], "600 K": [0.88, 0.88, 0.89, 0.96], "900 K": [0.9, 0.9, 0.91, 0.98]}, "seebeck_mass_in_electron_masses": {"300 K": [1.7, 1.7, 1.5, 0.86], "600 K": [1.3, 1.3, 1.3, 0.87], "900 K": [1.2, 1.2, 1.1, 0.86]}, "highest_power_factor_over_relaxation_time_1e10_W_per_m_K2_s": {"300 K": 8.9, "600 K": 18, "900 K": 25}, "doping_at_that_power_factor_per_cm3": {"300 K": 1e+20, "600 K": 2e+20, "900 K": 3e+20}, "seebeck_coefficient_at_that_power_factor_microvolt_per_K": {"300 K": 166, "600 K": 170, "900 K": 172}, "gap_of_these_bands_eV": 1.83}, "structure": {"cell": {"a": 13.27, "b": 5.95, "c": 5.945}, "sites": [["La", "8d", 0.1612, 0, 0], ["O", "8e", 0.25, 0.2442, 0.25], ["S", "8f", 0, 0.1247, 0.625]], "relaxed_in": "r²SCAN", "starting_structure": "a calculated one from the Materials Project"}, "ground_state": {"method": "r²SCAN", "program": "dft", "energy_above_hull_meV_per_atom": 0, "magnetic_order": "none"}, "notes_on_the_results": {"notes": ["The bands have a gap of 1.83 eV, against a gap of 1.83 eV without spin–orbit coupling. r²SCAN puts empty f bands too low and filled ones too high, so these results would be unreliable if the narrow f bands of La lay near a band edge, which this calculation doesn't tell.", "Within 0.3 eV of their top, the valence bands have maxima at the zone-boundary point k = (1, 0, 0) (one valley). Here k is in the reciprocal axes of the conventional cell. Valleys with a barrier of under 15 meV between them count as one.", "The undoped values hang on the gap, and the coefficient above all on the assumption that electrons and holes have the same relaxation time. At 900 K the two sets disagree even in its sign, so the bands alone don't settle it. At 900 K they hold only for a perfect crystal, since a real one's defects can outnumber so few carriers. At 900 K the coefficient can be tens of μV/K off, since the sums count no state over 18 kT from the Fermi level. At 300 and 600 K the gap is too wide for the sums to give them.", "The values without an axis are for grains of all orientations side by side. It can conduct under 5% as well along a as it does at best, so the coefficient there is of little use.", "The remaining notes are on the crystal's structure and ground state.", "The crystal's relaxation began in space group Pbcm with 24 atoms in the primitive cell, and ended within 0.03 Å of the higher symmetry of space group Cmce."]}, "run_times": {"this_property": ["r²SCAN+SOC single point with band energies, 4 runs (12 atoms, 36 k-points): from 7 s (bands at 6 k-points) to 79 s (bands at 261 k-points) on 16 vCPUs (AMD EPYC), summing to 2.8 min.", "BoltzTraP2, band interpolation and Boltzmann transport (12 atoms, 6 bands, 522 irreducible k-points): 18 s on 4 vCPUs (AMD EPYC).", "BoltzTraP2, band interpolation and search for valleys (12 atoms, 6 bands, 522 irreducible k-points): 16 s on 4 vCPUs (AMD EPYC).", "Together these used 47 vCPU-minutes."]}}